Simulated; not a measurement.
{"formula": "LaGaO3", "space_group": "Pm-3m", "property": "thermal expansion", "method": {"name": "harmonic phonons by finite displacements in r²SCAN", "program": "Our DFT code for the forces and phonopy 4.13 for the interpolation, with our own scripts for the force constants and sums", "known_error": "In our tests of r²SCAN, 11 of 136 crystals with a measured structure had an imaginary mode, and in 7 crystals whose lowest mode was at 20i to 73i cm⁻¹, VASP's lay within 9 cm⁻¹ of it."}, "notes": ["The remaining notes are on the crystal's structure and ground state.", "The gap in r²SCAN is typically 20 to 30% too narrow, by our tests."], "caution": "Some of these results are doubtful; see the notes after them.", "structure": {"cell": {"a": 3.878}, "sites": [["La", "1a", 0, 0, 0], ["Ga", "1b", 0.5, 0.5, 0.5], ["O", "3c", 0, 0.5, 0.5]], "relaxed_in": "r²SCAN", "starting_structure": "a calculated one from the Materials Project"}, "values": {"mean_linear_expansion_at_300_K_1e-6_per_K": null}, "ground_state": {"method": "r²SCAN", "program": "our DFT code", "energy_above_hull_meV_per_atom": 40, "magnetic_order": "none"}, "notes_on_the_results": {"notes": ["No expansion was calculated, since the quasi-harmonic approximation needs every phonon to be real.", "There are imaginary modes at 10 of the 20 wavevectors that were calculated. The lowest calculated mode is 202i cm⁻¹ at R. It has 100% of its kinetic energy on O. O moves furthest. So the crystal would distort at 0 K, unless zero-point motion prevents it. Heat can make such a structure stable, which harmonic phonons can't show.", "The remaining notes are on the crystal's structure and ground state.", "The crystal lies 40 meV per atom above another structure of this formula, a measured one (COD 1526869) in space group Pnma."]}, "run_times": {"this_property": ["Our DFT code, r²SCAN single point, 24 runs: from 6 s (5 atoms, 6×6×6 k-mesh) to 33 s (15 atoms, 72 k-points) on 4 vCPUs (AMD EPYC), summing to 7.8 min.", "Our DFT code, r²SCAN single point, 43 runs (30 atoms, 36 k-points): 14 to 25 s each on 16 vCPUs, summing to 13 min.", "Our DFT code, r²SCAN DFPT permittivity and Born charges with their ground state (5 atoms, 256 k-points, further k-points of its own for the field's response): 9 s on 4 vCPUs (AMD EPYC).", "phonopy, phonon spectrum and thermal properties from given force constants (5 atoms): 2 s on 4 vCPUs (AMD EPYC).", "phonopy, phonon density of states from given force constants (5 atoms): 9 s on 4 vCPUs (AMD EPYC).", "Together these used 3.9 vCPU-hours."]}}